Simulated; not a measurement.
{"formula": "VNi12Si3", "space_group": "P4/mmm", "property": "plasma frequency and Fermi velocity", "method": {"name": "r²SCAN", "program": "The DFT code and BoltzTraP2 26.3.1", "known_error": "In our tests on 28 metals, its plasma frequencies missed the measured ones by 13% in the median and were mostly too high, most of all in the magnets Fe and FeSn, at 1.7 and 2.6 times the measured."}, "notes": ["BoltzTraP2 interpolated the bands from 315 irreducible k-points. The sums over the Fermi surface are at 300 K, without spin–orbit coupling. The plasma frequency is Drude's, unscreened. All electrons are taken to have one mean free path λ, which isn't calculated. Correlations that make electrons heavier are left out.", "These are the figures of the magnetic order that is given, and can change much with that order."], "caution": "The crystal's structure or ground state is in some doubt; see the notes after the results.", "structure": {"cell": {"a": 3.48, "c": 13.891}, "sites": [["V", "1a", 0, 0, 0], ["Ni", "1c", 0.5, 0.5, 0], ["Ni", "1d", 0.5, 0.5, 0.5], ["Ni", "2h", 0.5, 0.5, 0.2509], ["Ni", "4i", 0, 0.5, 0.1261], ["Ni", "4i", 0, 0.5, 0.3755], ["Si", "1b", 0, 0, 0.5], ["Si", "2g", 0, 0, 0.2538]], "relaxed_in": "r²SCAN", "starting_structure": "a calculated one from the Alexandria database"}, "values": {"plasma_frequency_eV": 2.03, "rms_fermi_velocity_1e5_m_per_s": 2.39, "resistivity_times_mean_free_path_1e-16_ohm_m2": 30.0, "lowest_plasma_frequency_eV": 1.25, "highest_plasma_frequency_eV": 2.32, "resistivity_times_mean_free_path_along_best_axis_1e-16_ohm_m2": 22.7, "resistivity_times_mean_free_path_along_worst_axis_1e-16_ohm_m2": 85.3, "spin_polarisation_of_current_percent": 5}, "ground_state": {"method": "r²SCAN", "program": "dft", "energy_above_hull_meV_per_atom": 5, "magnetic_order": "ferromagnetic", "kind_of_order_is_decided_in_this_method": false}, "notes_on_the_results": {"notes": ["The plasma frequency is 2.32 eV in the ab plane and 1.25 along c, with a root mean square of 2.03.", "The resistivity times λ is 22.7 × 10⁻¹⁶ Ω m² in the ab plane and 85.3 along c, with a harmonic mean of 30.0.", "The mean plasma frequency is 1.47 eV for the majority spin and 1.40 eV for the minority spin, which add in squares. In these sums the two spins have 0.18 and 0.11 states per eV and atom, with root-mean-square velocities of 2.23 and 2.62 × 10⁵ m/s. With one relaxation time, the current's spin polarisation is 5%, in favour of the majority spin.", "The remaining notes are on the crystal's structure and ground state.", "The magnetic order is undecided, since the lowest states are too close to rank with confidence. DFT often gives a metal weak moments that the real one lacks, so this one's may not be real."]}, "run_times": {"this_property": ["r²SCAN single point with band energies, 7 runs (16 atoms, 1,350 k-points, spin-polarised): from 43 s (bands at 63 k-points) to 73 s (bands at 160 k-points) on 16 vCPUs (AMD EPYC), summing to 6.7 min.", "BoltzTraP2, band interpolation and Boltzmann transport, 3 runs (16 atoms): from 6 s (24 bands, 315 irreducible k-points) to 11 s (24 bands, 128 irreducible k-points) on 4 vCPUs (Intel Xeon), summing to 24 s.", "Together these used 1.8 vCPU-hours."]}}